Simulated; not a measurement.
{"formula": "IrIn3", "space_group": "P4_2/mnm", "property": "surface energy and work function", "of": {"face": "(1 1 1)", "terminations": ["In, with 2 In at 0.17 Å beneath it as cut", "2 In, with Ir at 0.30 Å beneath it as cut"]}, "method": {"name": "r²SCAN on a slab", "program": "dft", "known_error": "In our r²SCAN tests, work functions were 0.2 eV too low on average and up to 0.7 (37 faces of 16 crystals), and five elements' mean surface energies within 21% of measurement; compounds' are untested."}, "notes": ["The surface stress is rough: in our test on one face of a metal, it went from 0.8 to 1.9 N/m with the mesh and the thickness.", "The cut breaks 14.8 In–In (2.98 to 3.27 Å), 10.3 Ir–In (2.65 to 2.79 Å) and 1.1 Ir–Ir (3.14 Å) bonds per nm², for the two new faces together.", "The slab's two sides differ, so its energy and stress are their means, and any pair of numbers is in the order of the terminations.", "The slab is bare and stoichiometric. A learned potential (PET-OMat) chose its cut and starting positions, from which r²SCAN relaxed it, with its middle held. A reconstruction may have been missed, and no other thickness was tried.", "The values leave out spin–orbit coupling."], "caution": "Some of these results are doubtful; see the notes after them.", "values": {"mean_surface_energy_J_per_m2": 0.75, "work_function_eV": [4.33, 4.31], "mean_tensile_surface_stress_averaged_over_directions_N_per_m": 1.9, "outer_atoms_move_out_from_slab_middle_A": [{"In": 0.28}, {"In": -0.04}]}, "structure": {"cell": {"a": 7.039, "c": 7.262}, "sites": [["Ir", "4f", 0.158, 0.158, 0], ["In", "4c", 0, 0.5, 0], ["In", "8j", 0.3501, 0.3501, 0.2572]], "relaxed_in": "r²SCAN", "starting_structure": "a calculated one from the Materials Project", "slab": {"atoms": 48, "thickness_A": 12.3, "surface_cell": {"a": 9.95, "b": 10.11, "gamma": 60.5}}}, "ground_state": {"method": "r²SCAN", "program": "dft", "energy_above_hull_meV_per_atom": 0, "magnetic_order": "none"}, "notes_on_the_results": {"notes": ["Relaxing moves In atoms by up to 1.1 Å, so the values are of a face that has rearranged, and may no longer end as it was cut.", "Another cut of this face gives 0.77 J/m²."]}, "run_times": {"this_property": ["The learned potential PET-OMat, first guess at the structure, which DFT may not use (16 atoms): 14 s on 4 vCPUs (AMD EPYC).", "The learned potential PET-OMat, screening and relaxations of candidate slabs, 3 runs (at most 112 atoms): from 57 s (1 face) to 5.3 min (13 faces) on 16 vCPUs (AMD EPYC), summing to 7.7 min.", "r²SCAN relaxation in a fixed cell, 5 runs (cell with vacuum): from 48 s (32 atoms, 36 k-points, 7 steps) to 3.1 min (48 atoms, 16 k-points, 10 steps) on 16 vCPUs (AMD EPYC), summing to 9.8 min.", "r²SCAN single point, 9 runs: from 22 s (16 atoms, 576 k-points) to 2.1 min (64 atoms, 32 k-points, cell with vacuum) on 16 vCPUs (AMD EPYC), summing to 11 min.", "Together these used 7.6 vCPU-hours.", "These runs were for 5 cuts of its faces together."]}}